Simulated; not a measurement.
{"formula": "Ge3Ir2S3", "space_group": "R-3", "property": "point defect", "of": {"defect": "Ge vacancy", "site": ["Ge", "18f", 0.0168, 0.1781, 0.3399]}, "method": {"name": "r²SCAN supercell at one k-point, searched from several starting structures in PBEsol, corrected for its size, and set against HSE06's band edges", "program": "VASP 6.6.1, with our DFT code for the band edges and the permittivity, and pydefect 0.10.1 for the correction"}, "notes": ["The remaining notes are on the crystal's structure and ground state.", "The gap in r²SCAN is typically 20 to 30% too narrow, by our tests."], "caution": "Some of these results are doubtful; see the notes after them.", "values": {"host_band_gap_eV": 1.59, "stable_charges": [0, -1, -2, -3], "transition_levels": [{"charges": "0/-1", "above_valence_band_eV": 0.24, "below_conduction_band_eV": 1.35}, {"charges": "-1/-2", "above_valence_band_eV": 0.66, "below_conduction_band_eV": 0.93}, {"charges": "-2/-3", "above_valence_band_eV": 1.26, "below_conduction_band_eV": 0.33}], "formation_energy_with_fermi_level_at_valence_band_top_eV": {"+1": 3.35, "0": 2.9, "-1": 3.14, "-2": 3.8, "-3": 5.06, "-4": 6.68}, "formation_energy_with_fermi_level_in_mid_gap_eV": 2.21, "growth_for_these_energies": {"favours_the_defect": "most", "chemical_potentials_from_elements_at_0_K_eV": {"Ge": -0.73}, "in_equilibrium_with": ["solid Ir₂S₃ from the Materials Project"]}, "opposite_growth": {"chemical_potentials_from_elements_at_0_K_eV": {"Ge": 0.0}, "in_equilibrium_with": ["elemental Ge"], "adds_to_formation_energy_eV": 0.73}, "unpaired_electrons": {"0": 0, "-1": 1, "-2": null, "-3": 1}, "capture_of_a_carrier": {"charge_before": -1, "captures": "electron", "zero_phonon_line_eV": 0.93, "relaxation_energy_eV": 0.12, "mean_phonon_energy_meV": 31, "huang_rhys_factor": 3.9, "classical_barrier_to_nonradiative_capture_eV": 1.37, "emission_peak_if_radiative_eV": 0.81, "emission_width_at_300_K_eV": 0.2}}, "structure": {"cell": {"a": 11.768, "c": 14.482}, "sites": [["Ge", "18f", 0.0168, 0.1781, 0.3399], ["Ge", "18f", 0.0588, 0.6, 0.6027], ["Ir", "6c", 0, 0, 0.2482], ["Ir", "18f", 0.0004, 0.4987, 0.7528], ["S", "18f", 0.0251, 0.1881, 0.8348], ["S", "18f", 0.0508, 0.596, 0.0958]], "relaxed_in": "r²SCAN", "starting_structure": "a calculated one from the Open Quantum Materials Database"}, "ground_state": {"method": "r²SCAN", "program": "our DFT code", "energy_above_hull_meV_per_atom": 0, "magnetic_order": "none"}, "notes_on_the_results": {"notes": ["Charges from +2 to −4 were calculated, in a supercell of 64 atoms whose images lie 11.8 Å apart. There, at one mean-value k-point, away from Γ, VASP relaxed 21 defect structures with PBEsol, and then, with r²SCAN, the best at each charge that the defect held. A relaxation stops, often at its first step in the second functional, once it is predicted to gain under 4 meV more in the first or 8 meV in the second, and that gain is counted. One that runs out of steps may have up to 50 meV left. The size correction (after Kumagai and Oba) uses a static permittivity of 16.6 to 17.0 by axis. Of two sites it is on the one that is lowest at a charge of 0, by 0.31 eV in PBEsol. Its other charges were started only there, and on another site its levels may differ.", "Aligned by the mean electrostatic potential, HSE06's valence-band top lies 0.20 eV below r²SCAN's, and its conduction-band bottom 0.20 eV above r²SCAN's, whose gap is 1.19 eV with the supercell's settings. These values leave out spin–orbit coupling, which hardly changes the ground state's gap. Unless it is said below, a deep level stays put while those edges move, so its depth changes by that edge's shift.", "No positive state was found to be stable in the gap (though the crossing (+1/0) lies only 0.45 eV inside the valence band).", "At a charge of 0, its 2 nearest S (at first 2.37 to 2.57 Å away) move by up to 0.1 Å outwards and 0.2 Å inwards, and its 2 nearest Ir (at first 2.39 Å away) move about 0.1 Å outwards. At a charge of −1, with one unpaired electron and 67% of the atoms' spin on two Ir, its 2 nearest S (at first 2.37 to 2.57 Å away) move about 0.05 Å inwards, and its 2 nearest Ir (at first 2.39 Å away) move about 0.05 Å outwards. At a charge of −2, with two unpaired electrons and 67% of the atoms' spin on two Ir, its 2 nearest S (at first 2.37 to 2.57 Å away) move by under 0.05 Å on average, and its 2 nearest Ir (at first 2.39 Å away) move about 0.1 Å outwards. At a charge of −3, with one unpaired electron and 52% of the atoms' spin on one Ir, its 2 nearest S (at first 2.37 to 2.57 Å away) move by up to 0.1 Å outwards and 0.1 Å inwards, and its 2 nearest Ir (at first 2.39 Å away) move about 0.05 Å outwards.", "At a charge of −1 the defect can capture an electron from the conduction-band bottom, which frees 0.93 eV. The atoms then move, by 1.3 amu^½ Å in mass-weighted distance, and give 0.12 eV to phonons, so the emission peaks at 0.81 eV. Of that relaxation, 0.04 eV is the correction for the cell's size, mostly for the ions' polarisation beyond it. The motion and its forces are only those within the cell. By the forces that set off that motion, the phonons' mean energy is 31 meV, and so the Huang–Rhys factor is 3.9. That makes the band 0.14 eV wide at half its height in the cold, and 0.20 eV at 300 K. The two states' parabolas cross 1.4 eV up, which is the classical barrier to capture without light. Any error in HSE06's gap passes into these energies. Stiff modes rule the phonons' mean energy, so the Huang–Rhys factor is a lower bound. In our tests in GaN, this method's emission peaks were 0.15 to 0.9 eV too low.", "The spin isn't settled, since with no unpaired electrons the charge of −2 lies only about 0.09 eV higher than with two.", "With the Fermi level at the valence-band top, the formation energy is 4.47 eV at a charge of +2. By these runs that charge is never stable, and in a larger cell the defect may not keep it.", "The size correction reaches 2.2 eV, so the energy at a charge of −4 is less sure. Each charge's spin was chosen at a k-point that splits degenerate levels, and in PBEsol unless another came close there, so a higher one may be the true one."], "on_the_method": {"known_error": "This sort of defect wasn't checked systematically, but donors' levels deeper than 0.1 eV were 0.4 eV from measured ones on average, and anion vacancies' 0.6 eV; formation energies were 0.5 eV off for Schottky and Frenkel pairs, nearly all in halides, and a like calculation of neutral oxygen vacancies was 0.8 eV off."}}, "run_times": {"this_property": ["Our DFT code, HSE06 single point with band energies (32 atoms, 32 k-points, bands at 1 k-point): 3.4 min on 32 vCPUs (AMD EPYC).", "Our DFT code, r²SCAN single point with band energies (32 atoms, 32 k-points, bands at 4 k-points): 11 s on 16 vCPUs (AMD EPYC).", "Our DFT code, r²SCAN DFPT Γ-point phonons, permittivity and Born charges with their ground state (32 atoms, 54 k-points, further k-points of its own for the field's response): 12 s on one H100 GPU.", "pydefect, finite-size charge corrections, 25 runs: 1 to 2 s each on 4 vCPUs (Intel Xeon), summing to 47 s.", "Its runs, timed or not, include those on the perfect crystal, and any on an element, but not those behind its hull of competing phases."]}}